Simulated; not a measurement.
{"material": "amorphous SiO₂/largely crystalline HfO₂ with an oxide layer of 50% Al and 50% Ho, at 10.9×10¹⁴ cations/cm²", "family": "thinner and thicker dipole layers between amorphous silica and largely crystalline hafnia", "design": {"dopant": "Al", "codopant": "Ho", "share": 50, "cations": 12}, "added_cations_1e14_per_cm2": {"Al": 5.44, "Ho": 5.44}, "method": "Learned potentials made this structure. NEP89 quenched the two films, and PET-MAD relaxed them, and then, with every mass set to 25 u, melted the middle of the stack at 5000 K, held it at 3200 K for 4.5 ps, cooled it to 1400 K in 9 ps and then to 100 K, and relaxed it. r²SCAN in our DFT code at 500 eV (PAW, Γ point, dipole correction) then relaxed it for up to 12 steps, towards 0.12 eV/Å. Atoms tagged 0 stayed where the potentials put them, and those tagged 2 moved as one body. The undoped stacks' and crystalline oxides' values were calculated beforehand in our DFT code, with the same PAW files. A threshold shift is the vacuum step of a blank, which is the same stack with a layer of HfO₂, less this stack's. The learned potential is poor for open 4f shells, so it melted Y in place of Ho, and only the DFT relaxation tells the two apart. There Ho is trivalent, with its 4f electrons held in the core, so their levels are left out of the gap. The blank's layer has as many cations as this one. What HSE06 adds to the blank is taken from a blank with eight. No cell was tested for whether bonds still join the silica to the hafnia.", "check_against_measurements": "At this dose the method failed its check. With La, Al and Y, mean shifts from the blank were 0.37 V off, where predicting no shift gives 0.29, though the three came out in the measured order. From the stack with no layer, which wasn't the check's zero, they were 0.20 V off. The measured values were interpolated or scaled from other doses, and the other elements and quantities are unchecked at this one. Measured with Al alone, in other stacks: +40 mV for each 10¹⁴/cm² (Suarez-Segovia et al., IEEE Electron Device Letters), and +0.12 V for 0.56 nm of its oxide (Zheng et al., IEEE Transactions on Electron Devices, 2022). No measured shift was compared for Ho.", "limits": "There is no silicon channel, gate metal or fixed charge, and the layer was put at the interface by hand. The potentials have no explicit long-range electrostatics. PET-MAD's energies favour large dipoles more than r²SCAN's do, so it probably exaggerates differences between layers. The slab's free faces can set its gap. The melt's height is fixed by an assumed volume for each oxide, which the added thickness mostly repeats.", "note": "This is one small glass. Its step scatters from glass to glass by 0.6 to 1.2 V, depending on the layer, so only the mean of many is a prediction. A state's shares are as our DFT code divides it among the atoms, and another division would give other shares.", "caution": "Some of these results are doubtful; see the notes after them.", "zero_of_the_shifts": "The blank only adds HfO₂ to HfO₂, which should shift nothing, yet its vacuum step lies 0.41 ± 0.05 V from that of the stack with no layer, for an unknown cause. So the zero of these shifts is unsure by about that much, and those from the blank were mostly more negative than the measured ones. This layer's mean shift is negative from the blank and positive from the stack with no layer, so the calculation doesn't show which way it moves a threshold.", "threshold_shift_of_all_cells_V": {"mean": -0.282, "standard_error": 0.087, "cells": 128, "mean_from_the_stack_with_no_layer": 0.128}, "r2SCAN": {"vacuum_step_hafnia_less_silica_eV": -1.521, "slab_gap_eV": 4.315, "highest_filled_state_shares": {"Si": 0.01, "O": 0.95, "Hf": 0.0, "Ho": 0.0, "Al": 0.04}, "lowest_empty_state_shares": {"Si": 0.0, "O": 0.39, "Hf": 0.6, "Ho": 0.0, "Al": 0.0}, "threshold_shift_V": 0.258, "largest_force_left_eV_per_angstrom": 0.074, "dopants": {"Al": {"effective_coordination_number": 3.89, "oxygen_bond_angstrom": 1.758, "share_of_its_oxygens_on_Si": 0.61, "share_of_its_oxygens_on_Hf": 0.11}, "Ho": {"effective_coordination_number": 5.27, "oxygen_bond_angstrom": 2.257, "share_of_its_oxygens_on_Si": 0.23, "share_of_its_oxygens_on_Hf": 0.65}}, "Si_O_Si_bridges": 41, "oxygens_on_one_Si": 14, "O_O_bonds": 0}, "structure_from_the_learned_potentials": {"cell_angstrom": [10.5, 10.5, 30.0], "elements": "Si Si O O Si O Si O Si Si O O O O O O Si O O Si O O Si O O O O O Si O O O O Si O O Si Si O O Si O Si Si O O Si Si O O O O O O Si O O O O O O O Si O O Si O Si Si O O Si O O O Hf Hf O Hf Hf O Hf Hf O O O O O O Hf O O O O O O O O O Hf Hf O O O Hf Hf O O O Hf O O O O Hf O Hf O O Hf Hf O Hf Hf Hf Hf O O O O O Hf O Hf O O O O O Hf O O O Hf O O O Ho O O O O Al Ho O O O Al O Al O Al O O O O Ho Ho Ho Ho Al O Al O", "tags": "101011110001111000100001101100000001100111100011101010011100011000010001112212221112122122111221222121121112122221211122121121211122221121211122111111111111111111111111111111", "positions_angstrom": [[1.229, 9.85, 15.975], [3.743, 7.962, 6.163], [0.318, 3.656, 19.038], [6.683, 7.696, 8.058], [8.601, 5.794, 13.702], [1.238, 7.718, 9.548], [5.449, 9.649, 12.145], [2.707, 5.607, 9.197], [7.82, 4.75, 7.216], [2.595, 2.684, 7.493], [5.491, 1.182, 6.329], [7.909, 4.336, 13.777], [6.126, 0.179, 15.828], [4.004, 9.069, 12.457], [5.701, 10.002, 10.571], [7.615, 5.301, 8.735], [2.109, 6.927, 8.473], [10.08, 1.79, 8.329], [6.241, 6.743, 10.498], [6.416, 6.373, 8.943], [4.412, 10.348, 8.292], [3.906, 3.559, 7.812], [4.159, 0.345, 6.755], [2.122, 9.598, 17.316], [6.598, 8.552, 12.457], [9.396, 4.462, 7.053], [4.427, 1.976, 14.983], [4.374, 1.633, 10.573], [6.806, 7.455, 6.446], [1.114, 6.364, 7.341], [6.284, 1.548, 8.826], [2.072, 2.208, 8.929], [2.573, 7.153, 5.311], [4.028, 4.717, 8.933], [5.128, 5.672, 8.28], [0.374, 1.027, 10.823], [0.09, 8.801, 9.221], [6.64, 1.864, 7.26], [7.368, 5.939, 6.191], [3.266, 3.149, 12.463], [7.243, 3.039, 13.032], [7.559, 8.964, 17.392], [0.056, 9.97, 11.79], [9.496, 8.738, 6.518], [3.752, 9.564, 5.863], [1.523, 3.654, 6.819], [5.799, 1.136, 14.562], [0.81, 1.193, 9.226], [4.548, 4.191, 10.346], [0.493, 5.216, 5.123], [5.759, 3.26, 12.446], [6.892, 3.44, 6.983], [7.113, 2.084, 14.387], [9.544, 8.254, 8.079], [1.056, 6.641, 5.749], [5.46, 6.271, 13.034], [9.825, 9.129, 10.605], [0.97, 10.133, 8.794], [3.296, 7.754, 7.728], [2.926, 1.389, 6.602], [8.011, 1.134, 6.863], [5.637, 0.427, 13.129], [4.484, 3.014, 11.441], [10.473, 7.84, 5.566], [5.292, 7.533, 5.831], [9.605, 1.288, 6.835], [10.063, 10.273, 6.453], [5.164, 0.626, 9.559], [0.107, 3.94, 6.115], [7.954, 8.522, 5.976], [10.096, 2.412, 5.726], [6.544, 6.973, 12.076], [5.745, 0.254, 19.184], [0.558, 0.585, 19.206], [1.913, 4.03, 23.06], [8.632, 0.529, 24.442], [6.815, 2.101, 19.169], [4.631, 7.535, 22.866], [3.386, 0.531, 24.451], [6.047, 2.28, 23.341], [8.54, 9.409, 20.969], [1.846, 9.308, 19.404], [1.869, 2.225, 19.389], [9.883, 4.033, 22.856], [2.985, 7.612, 19.119], [9.882, 0.532, 22.86], [4.682, 2.284, 24.818], [5.796, 9.23, 21.203], [4.632, 0.535, 22.864], [0.799, 5.781, 23.342], [2.402, 2.229, 17.236], [4.016, 4.743, 15.041], [0.559, 2.252, 21.202], [9.88, 7.532, 22.856], [1.912, 7.533, 23.061], [8.24, 0.406, 18.956], [9.93, 2.284, 24.816], [7.49, 9.282, 24.865], [7.489, 5.777, 24.87], [7.113, 9.171, 19.507], [6.046, 9.281, 23.343], [7.31, 5.734, 17.382], [8.463, 2.26, 20.679], [2.239, 2.281, 24.877], [9.798, 7.734, 20.781], [9.647, 0.588, 20.659], [0.201, 5.782, 21.063], [2.24, 9.282, 24.876], [0.579, 9.359, 21.205], [3.384, 7.531, 24.453], [7.161, 0.531, 23.05], [4.632, 4.038, 22.866], [1.912, 0.531, 23.063], [3.228, 2.312, 20.916], [0.799, 2.281, 23.345], [5.764, 2.25, 21.066], [6.814, 5.852, 19.414], [5.823, 5.782, 21.208], [9.931, 9.277, 24.816], [8.635, 7.528, 24.442], [9.751, 3.843, 20.772], [7.488, 2.279, 24.865], [4.434, 0.504, 20.77], [4.305, 7.549, 20.699], [0.798, 9.28, 23.344], [7.0, 7.37, 16.333], [7.162, 4.031, 23.051], [5.687, 7.571, 19.114], [8.392, 4.628, 19.565], [3.249, 5.786, 20.949], [7.158, 7.529, 23.058], [3.384, 4.031, 24.452], [9.93, 5.778, 24.813], [8.635, 4.028, 24.441], [5.272, 2.148, 17.694], [5.623, 4.178, 19.122], [4.681, 5.782, 24.828], [0.405, 7.837, 19.155], [2.238, 5.782, 24.872], [4.309, 4.08, 20.746], [3.247, 9.307, 20.972], [0.653, 5.658, 17.155], [4.683, 9.284, 24.822], [6.044, 5.779, 23.349], [0.275, 0.7, 16.127], [8.164, 7.313, 19.742], [3.001, 4.056, 19.017], [0.928, 6.744, 15.371], [9.616, 0.263, 12.794], [8.095, 6.463, 12.335], [1.262, 9.183, 12.421], [7.994, 2.526, 17.562], [3.468, 3.282, 14.161], [4.088, 0.459, 17.056], [8.081, 2.412, 11.841], [1.813, 3.205, 14.771], [0.203, 8.67, 15.65], [4.371, 6.399, 14.402], [10.224, 5.499, 13.964], [0.211, 3.768, 14.15], [3.154, 0.541, 19.137], [2.638, 8.924, 13.47], [0.082, 3.122, 12.634], [8.283, 6.783, 14.951], [5.199, 7.225, 15.722], [2.777, 7.267, 14.222], [1.613, 5.888, 19.192], [9.239, 4.383, 17.441], [8.349, 0.546, 16.706], [4.258, 3.861, 17.221], [1.06, 2.295, 16.101], [2.424, 10.051, 14.865], [9.688, 1.856, 12.029], [10.08, 3.236, 15.754]]}, "structure_after_r2SCAN": {"cell_angstrom": [10.5, 10.5, 30.0], "elements": "Si Si O O Si O Si O Si Si O O O O O O Si O O Si O O Si O O O O O Si O O O O Si O O Si Si O O Si O Si Si O O Si Si O O O O O O Si O O O O O O O Si O O Si O Si Si O O Si O O O Hf Hf O Hf Hf O Hf Hf O O O O O O Hf O O O O O O O O O Hf Hf O O O Hf Hf O O O Hf O O O O Hf O Hf O O Hf Hf O Hf Hf Hf Hf O O O O O Hf O Hf O O O O O Hf O O O Hf O O O Ho O O O O Al Ho O O O Al O Al O Al O O O O Ho Ho Ho Ho Al O Al O", "tags": "101011110001111000100001101100000001100111100011101010011100011000010001112212221112122122111221222121121112122221211122121121211122221121211122111111111111111111111111111111", "positions_angstrom": [[1.227, 9.921, 15.797], [3.743, 7.962, 6.163], [0.287, 3.733, 18.815], [6.683, 7.696, 8.058], [8.632, 5.783, 13.548], [1.241, 7.721, 9.549], [5.472, 9.631, 12.091], [2.709, 5.606, 9.203], [7.82, 4.75, 7.216], [2.595, 2.684, 7.493], [5.491, 1.182, 6.329], [7.922, 4.335, 13.674], [6.105, 0.21, 15.75], [4.012, 9.06, 12.332], [5.78, 9.988, 10.533], [7.615, 5.301, 8.735], [2.109, 6.927, 8.473], [10.08, 1.79, 8.329], [6.174, 6.784, 10.468], [6.416, 6.373, 8.943], [4.412, 10.348, 8.292], [3.906, 3.559, 7.812], [4.159, 0.345, 6.755], [2.11, 9.684, 17.142], [6.604, 8.533, 12.468], [9.396, 4.462, 7.053], [4.429, 2.004, 14.876], [4.373, 1.588, 10.559], [6.806, 7.455, 6.446], [1.114, 6.364, 7.341], [6.284, 1.548, 8.826], [2.072, 2.208, 8.929], [2.573, 7.153, 5.311], [4.028, 4.717, 8.933], [5.128, 5.672, 8.28], [0.361, 0.999, 10.794], [0.092, 8.796, 9.213], [6.64, 1.864, 7.26], [7.368, 5.939, 6.191], [3.242, 3.144, 12.369], [7.244, 3.03, 12.957], [7.629, 9.013, 17.204], [0.036, 9.968, 11.755], [9.496, 8.738, 6.518], [3.752, 9.564, 5.863], [1.523, 3.654, 6.819], [5.793, 1.153, 14.477], [0.814, 1.185, 9.209], [4.59, 4.163, 10.313], [0.493, 5.216, 5.123], [5.736, 3.235, 12.43], [6.892, 3.44, 6.983], [7.134, 2.072, 14.31], [9.544, 8.254, 8.079], [1.056, 6.641, 5.749], [5.452, 6.239, 12.966], [9.795, 9.128, 10.576], [0.974, 10.126, 8.777], [3.296, 7.754, 7.728], [2.926, 1.389, 6.602], [8.011, 1.134, 6.863], [5.637, 0.416, 13.063], [4.485, 2.984, 11.393], [10.473, 7.84, 5.566], [5.292, 7.533, 5.831], [9.605, 1.288, 6.835], [10.063, 10.273, 6.453], [5.185, 0.604, 9.546], [0.107, 3.94, 6.115], [7.954, 8.522, 5.976], [10.096, 2.412, 5.726], [6.528, 6.967, 12.031], [5.719, 0.299, 18.963], [0.536, 0.667, 18.996], [1.893, 4.113, 22.843], [8.612, 0.612, 24.225], [6.795, 2.158, 18.953], [4.611, 7.618, 22.649], [3.366, 0.614, 24.234], [6.026, 2.364, 23.124], [8.534, 9.492, 20.748], [1.824, 9.378, 19.206], [1.852, 2.302, 19.209], [9.863, 4.116, 22.638], [2.96, 7.676, 18.906], [9.862, 0.615, 22.642], [4.662, 2.367, 24.601], [5.785, 9.308, 20.994], [4.611, 0.618, 22.646], [0.779, 5.864, 23.124], [2.403, 2.292, 17.068], [4.003, 4.775, 14.941], [0.548, 2.34, 20.99], [9.86, 7.615, 22.639], [1.892, 7.616, 22.844], [8.208, 0.486, 18.751], [9.91, 2.367, 24.599], [7.47, 9.365, 24.648], [7.469, 5.86, 24.653], [7.105, 9.235, 19.3], [6.026, 9.364, 23.126], [7.338, 5.819, 17.187], [8.459, 2.339, 20.462], [2.219, 2.364, 24.66], [9.784, 7.81, 20.568], [9.629, 0.669, 20.443], [0.195, 5.861, 20.84], [2.22, 9.365, 24.659], [0.566, 9.439, 20.994], [3.364, 7.614, 24.236], [7.141, 0.614, 22.833], [4.612, 4.122, 22.649], [1.891, 0.614, 22.846], [3.22, 2.395, 20.723], [0.779, 2.364, 23.128], [5.757, 2.327, 20.843], [6.788, 5.925, 19.19], [5.796, 5.856, 20.992], [9.911, 9.36, 24.599], [8.615, 7.611, 24.225], [9.733, 3.924, 20.551], [7.468, 2.362, 24.648], [4.423, 0.576, 20.558], [4.289, 7.623, 20.48], [0.778, 9.363, 23.127], [7.051, 7.441, 16.132], [7.142, 4.114, 22.834], [5.671, 7.651, 18.894], [8.363, 4.705, 19.366], [3.218, 5.872, 20.741], [7.138, 7.612, 22.841], [3.364, 4.114, 24.235], [9.91, 5.862, 24.596], [8.614, 4.112, 24.224], [5.232, 2.216, 17.543], [5.573, 4.281, 18.893], [4.661, 5.865, 24.61], [0.378, 7.915, 18.941], [2.218, 5.865, 24.655], [4.284, 4.172, 20.536], [3.234, 9.377, 20.762], [0.619, 5.75, 16.962], [4.663, 9.367, 24.605], [6.024, 5.862, 23.132], [0.262, 0.763, 15.96], [8.128, 7.372, 19.597], [2.954, 4.14, 18.838], [0.858, 6.807, 15.173], [9.599, 0.262, 12.762], [8.079, 6.435, 12.194], [1.255, 9.177, 12.347], [7.986, 2.599, 17.37], [3.478, 3.309, 14.054], [4.067, 0.53, 16.91], [8.041, 2.378, 11.751], [1.817, 3.241, 14.624], [0.204, 8.74, 15.472], [4.351, 6.429, 14.313], [10.257, 5.516, 13.746], [0.236, 3.801, 13.99], [3.13, 0.622, 18.957], [2.655, 8.947, 13.363], [0.051, 3.107, 12.506], [8.364, 6.787, 14.795], [5.238, 7.285, 15.566], [2.767, 7.302, 14.14], [1.578, 5.967, 18.983], [9.222, 4.451, 17.254], [8.352, 0.613, 16.531], [4.206, 3.911, 17.072], [1.05, 2.351, 15.95], [2.433, 10.126, 14.703], [9.649, 1.833, 11.955], [10.086, 3.303, 15.595]]}, "notes_on_the_results": {"known_limit": "Where our DFT code holds a lanthanide's 4f shell in the core, it uses pslibrary's PAW files with an added f projector. That projector was set by agreement with VASP, so a repeat in VASP isn't wholly independent. "}, "run_times": ["melt and quench of 2 cells with the learned potential PET-MAD, 64 runs (174 atoms): 2,247 to 5,195 s each on 4 vCPUs (AMD EPYC, Intel Xeon).", "r²SCAN relaxation in our DFT code, 128 runs (174 atoms): 154 to 872 s each on 16 vCPUs (AMD EPYC, Intel Xeon).", "HSE06 single point in our DFT code, 4 runs (174 atoms): 819 to 1,365 s each on 16 vCPUs (AMD EPYC, Intel Xeon)."]}